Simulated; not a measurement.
{"formula": "Gd(TeO3)F", "space_group": "P2_1/m", "property": "effective masses", "method": {"name": "r²SCAN without spin–orbit coupling or phonons, as the bare bands' conductivity masses, averaged over each edge's carriers at 300 K", "program": "The DFT code and BoltzTraP2 26.3.1", "known_error": "We have no test on magnets, whose masses depend strongly on the functional."}, "notes": ["A carrier's mass is the harmonic mean over directions.", "The distance to the next band is the least at one k-point, among the states within 0.1 eV of the edge.", "A density-of-states mass is that of one band with both spins which would hold as many carriers.", "Spin–orbit coupling on its heavy atoms can change the masses markedly.", "The moments are held in their order, which a real crystal may have lost at 300 K. Another order, even of nearly the same energy, can halve or double a heavy mass.", "Coordinates of k are in the reciprocal axes of the conventional cell.", "The remaining notes are on the crystal's structure and ground state.", "The gap in r²SCAN is typically 20 to 30% too narrow, by our tests.", "r²SCAN can choose the wrong magnetic order, or give one to a crystal that really has none."], "caution": "The crystal's structure or ground state is in some doubt; see the notes after the results.", "structure": {"cell": {"a": 4.505, "b": 7.191, "c": 6.82, "beta": 94.78}, "sites": [["Gd", "2e", 0.0432, 0.25, 0.1241], ["Te", "2e", 0.7882, 0.25, 0.6399], ["O", "2e", 0.076, 0.25, 0.4631], ["O", "4f", 0.0608, 0.5692, 0.1794], ["F", "2e", 0.5426, 0.25, 0.1358]], "relaxed_in": "r²SCAN", "starting_structure": "a calculated one, made by putting other elements into a structure from the Materials Project or the Crystallography Open Database and relaxing it with the learned potential PET-OMat"}, "values": {"electron_mass_mₑ": 1.5, "electron_masses_by_direction_mₑ": {"along b": 1.1, "at 25° from [101]": 1.2, "along [10−1]": 4.1}, "electron_density_of_states_mass_mₑ": 1.4, "effective_density_of_conduction_states_at_300_K_per_cm3": 4.2e+19, "conduction_bottom_at": "zone-boundary point k = (0.5, 0, −0.5)", "distance_to_the_next_conduction_band_of_its_spin_eV": 0.94, "distance_to_the_conduction_bottom_of_the_other_spin_eV": 0.02, "hole_mass_mₑ": 2.0, "hole_masses_by_direction_mₑ": {"along a": 0.85, "normal to the ab plane": 4.2, "along b": 15}, "hole_density_of_states_mass_mₑ": 4.0, "effective_density_of_valence_states_at_300_K_per_cm3": 2e+20, "valence_top_at": "near k = (0.49, 0.3, −0.05)", "distance_to_the_next_valence_band_of_its_spin_eV": 0.0, "distance_to_the_valence_top_of_the_other_spin_eV": 0.03}, "ground_state": {"method": "r²SCAN", "program": "dft", "energy_above_hull_meV_per_atom": 37, "magnetic_order": "ferromagnetic", "kind_of_order_is_decided_in_this_method": false}, "notes_on_the_results": {"notes": ["The remaining notes are on the crystal's structure and ground state.", "The magnetic order is undecided, since the lowest states are too close to rank with confidence."]}, "run_times": {"this_property": ["r²SCAN single point with band energies, 6 runs (12 atoms, 200 k-points, spin-polarised): from 17 s (bands at 261 k-points) to 52 s (bands at 279 k-points) on 16 vCPUs, summing to 3.0 min.", "BoltzTraP2, band interpolation and Boltzmann transport (12 atoms, 6 bands, 574 irreducible k-points): 6 s on 4 vCPUs (Intel Xeon).", "Together these used 48 vCPU-minutes."]}}